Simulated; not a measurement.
{"formula": "Ag2PtIn", "space_group": "P4/mmm", "property": "orbital make-up of the electronic states", "method": {"name": "r²SCAN, with Löwdin's projections of the states", "program": "our DFT code", "known_error": "In our tests on 61 crystals, our DFT code and VASP agreed within 0.05 eV on a centre and 1 point on a share nine times in ten, but another choice of orbitals often changes a share by 10 to 60% of itself, and typically moves a centre by 0.1 eV, or by 0.3 for an early metal's d and 0.7 for a metal's p."}, "notes": ["Our DFT code projects the states on free atoms' orbitals, made orthogonal by Löwdin's method, and our own script averages over energy, so counts and shares are approximate.", "A shell's centre is the mean energy of the middle 80% of its filled states, over all its element's atoms, and its marks are the means around their 10% and 90% points. Its count includes its share of the bonds, so a formally empty shell has one too.", "Energies are from the Fermi level, and states are counted down to −12 eV, or −17 for In 5s and In 5p. A shell may have gaps between its marks, so its centre is a mean and needn't be a level. Weight in a distant band can pull a mark far out, and the centre too.", "Densities of states are of both spins, and are converged to about 5%, except beside narrow peaks and in dips. Those at the Fermi level are averaged over about 0.1 eV, so beside a steep edge they take in its tail.", "The rest of the states lies in shells that aren't named, such as most elements' outer s, or in no orbital, as between the atoms. Most metals' empty p shells aren't projected on, so their neighbours' counts and shares take in part of that weight.", "These states are calculated without spin–orbit coupling, which would split In 5p and Pt 5d."], "values": {"filled_shells": {"Ag 4d": {"electrons_per_atom": 9.8, "centre_eV": -5.14, "lower_mark_eV": -6.3, "upper_mark_eV": -3.4}, "Pt 5d": {"electrons_per_atom": 9.2, "centre_eV": -3.0, "lower_mark_eV": -5.3, "upper_mark_eV": -1.7}, "In 5s": {"electrons_per_atom": 1.3, "centre_eV": -6.35, "lower_mark_eV": -8.8, "upper_mark_eV": -1.5}, "In 5p": {"electrons_per_atom": 2.3, "centre_eV": -4.05, "lower_mark_eV": -7.0, "upper_mark_eV": -0.6}}, "states_at_the_fermi_level_per_eV_per_atom": 0.34, "mean_states_per_eV_per_atom_in_ranges_from_the_fermi_level": {"−1.5 to 0 eV": 0.28, "−0.3 to 0 eV": 0.33, "0 to 0.3 eV": 0.36, "0 to 1.5 eV": 0.3}, "shares_at_the_fermi_level_percent": {"In 5p": 36, "Pt 5d": 25, "Ag 4d": 10, "In 5s": 6, "the rest": 23}, "states_at_the_fermi_level_per_eV_per_atom_of_its_element": {"Ag 4d": 0.068, "Pt 5d": 0.34, "In 5s": 0.075, "In 5p": 0.49}}, "structure": {"cell": {"a": 3.99, "c": 4.38}, "sites": [["Ag", "2e", 0, 0.5, 0.5], ["Pt", "1a", 0, 0, 0], ["In", "1c", 0.5, 0.5, 0]], "relaxed_in": "r²SCAN", "starting_structure": "a calculated one from the Alexandria database"}, "ground_state": {"method": "r²SCAN", "program": "our DFT code", "energy_above_hull_meV_per_atom": 96, "magnetic_order": "none"}, "notes_on_the_results": {"notes": ["Within 1.5 eV of the Fermi level the density of states, per eV and atom and averaged over about 0.1 eV, is highest (0.36) at +0.10 eV. Within 1.5 eV of the Fermi level it is lowest (0.20) at −1.05 eV."]}, "run_times": {"this_property": ["Our DFT code, r²SCAN single point with density of states (4 atoms, 648 k-points, 4,335-point k-mesh for the density of states): 20 s on 4 vCPUs (AMD EPYC)."]}}